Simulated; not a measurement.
{"material": "amorphous Si at 2.378 g/cm³", "nominal_atomic_percent": {"Si": 100.0}, "how_its_cells_were_made": "Learned potentials (NEPs) cooled 6 melts of about 100 atoms (starting temperature 1700 to 2000 K) at 1.5 to 6.8 K/ps, at the stated density. Of several coolings of each, the amorphous one of lowest energy was annealed by the learned potential PET-MAD. The amorphous ones were 6 from NEP89. VASP, in r²SCAN+rVV10 without spin, then relaxed each glass's atoms at 0 K. Springs hindered gas molecules from forming while it was hot. The density is an input. So fast a quench leaves far more dangling bonds than a real film has, and the composition may really crystallise or unmix.", "cell": "Number 1 of 6. One cell's values scatter about the glass's.", "atoms_in_the_cell": {"Si": 100}, "structure": {"method": "A learned potential's quench, last relaxed in r²SCAN+rVV10 by our DFT code.", "cubic_cell_side_angstrom": 12.517, "positions_angstrom": {"Si": [[11.09, 4.82, 3.35], [9.34, 0.24, 2.8], [8.28, 1.92, 1.79], [2.72, 9.82, 5.41], [0.65, 4.18, 8.34], [5.22, 0.37, 3.16], [11.64, 7.97, 3.04], [7.36, 3.34, 3.39], [7.62, 7.52, 3.2], [12.2, 10.6, 0.2], [5.64, 6.63, 2.09], [7.45, 3.25, 7.49], [2.95, 0.61, 3.79], [8.19, 4.94, 0.1], [2.7, 1.77, 5.82], [5.96, 1.96, 4.65], [3.21, 3.65, 1.25], [7.3, 6.73, 5.39], [4.99, 4.0, 7.46], [3.04, 4.54, 3.45], [1.84, 11.51, 8.4], [3.32, 6.74, 2.76], [9.6, 3.12, 0.25], [4.7, 10.94, 6.01], [8.63, 0.6, 10.34], [9.07, 11.14, 11.55], [1.44, 9.1, 0.41], [2.25, 8.46, 10.87], [8.48, 12.11, 4.84], [3.13, 10.44, 10.05], [0.01, 1.92, 1.79], [8.96, 10.82, 1.49], [8.57, 12.47, 8.06], [6.35, 11.19, 4.27], [5.06, 7.07, 9.6], [5.93, 9.46, 7.26], [9.8, 6.73, 2.39], [3.27, 7.71, 4.81], [5.48, 7.72, 0.09], [1.15, 9.7, 7.19], [0.85, 4.64, 4.4], [5.21, 7.46, 6.12], [10.18, 2.29, 10.65], [2.23, 4.78, 11.92], [2.94, 10.49, 1.52], [0.22, 5.66, 0.17], [1.04, 7.23, 1.75], [11.07, 10.07, 2.17], [1.82, 6.12, 7.84], [10.58, 5.97, 6.76], [12.47, 1.57, 10.63], [1.7, 3.21, 10.17], [7.05, 9.74, 2.56], [7.95, 10.25, 8.31], [11.79, 7.52, 5.38], [11.1, 5.19, 8.92], [2.57, 0.01, 0.36], [11.54, 3.9, 1.27], [4.26, 3.42, 5.27], [10.15, 4.11, 5.39], [1.38, 6.57, 5.62], [6.76, 1.76, 9.59], [4.02, 12.25, 11.13], [7.12, 10.14, 10.62], [0.72, 3.02, 6.19], [8.58, 7.03, 7.34], [5.08, 9.39, 9.4], [4.69, 0.8, 9.16], [9.79, 8.82, 8.15], [9.21, 3.77, 9.1], [11.19, 6.47, 11.06], [7.57, 7.98, 11.45], [4.19, 6.15, 7.73], [7.36, 6.77, 9.42], [3.7, 6.68, 11.42], [5.61, 3.46, 10.72], [10.62, 11.22, 5.51], [5.25, 2.98, 0.43], [5.94, 11.57, 12.18], [3.87, 2.94, 9.25], [6.23, 0.97, 1.09], [3.59, 0.12, 7.25], [12.25, 12.3, 9.13], [11.4, 8.4, 9.78], [1.92, 11.04, 3.62], [6.46, 4.55, 1.63], [1.04, 8.06, 8.89], [0.27, 0.34, 0.08], [7.58, 1.21, 6.3], [10.79, 0.25, 7.27], [7.52, 4.74, 10.42], [2.28, 1.7, 1.89], [11.17, 2.03, 5.75], [9.39, 6.9, 0.04], [11.22, 10.59, 10.61], [7.88, 4.45, 5.36], [5.21, 9.85, 1.08], [11.4, 9.42, 6.6], [11.38, 1.08, 3.56], [12.12, 11.44, 3.72]]}}, "density": {"method": "It's an input.", "g_per_cm3": 2.38}, "pressure": {"method": "The static pressure at that density, in r²SCAN+rVV10 by our DFT code.", "known_error": "It was within 1.5 GPa of VASP's in 19 films. It depends on the quench, and isn't a prediction of a deposited film's stress.", "gpa": 1.8}, "thermal_conductivity": {"method": "Calculated by the harmonic theory of Allen and Feldman, in r²SCAN+rVV10 without spin, by our plane-wave PAW DFT code. That relaxed the cell's atoms again at its volume, to 0.003 eV/Å, and found its force constants by perturbation theory, at 500 eV and the k-point (¼, ¼, ¼). They were interpolated to 4×4×4 wavevectors. The long-ranged forces of the Born charges are left out in this cell, where the filled and empty levels at that k-point, which may be a defect's, lie within 0.5 eV, and the levels there are smeared by 0.05 eV. A mode's diffusivity sums its couplings to the others by the heat flux, and we gave that sum's delta function a Gaussian's standard deviation of 1.1 meV, which is four spacings of the lower half of the modes. The modes have Bose–Einstein statistics, and the structure is frozen at every temperature. Anharmonicity, the long free paths of sound waves, any electrons' heat and a film's interfaces are left out.", "known_error": "It failed its check, and can read far too low. For 17 films of silicon nitride, silicon and carbon at room temperature, it gave a median 0.7 of the measured value, and 0.4 to 1.0 for eight in ten. It told them apart no better than one constant does. Hydrogenated silicon came out at a third of the measured value, and a bulk diamond-like carbon at under a tenth. Three carbon films read 0.8 to 1.5 at room temperature, and 0.4 to 0.9 at 100 K.", "cautions": ["Some of these results are doubtful; see the notes after them."], "at_300_k_w_per_m_k": 0.905, "along_x_y_and_z_at_300_k_w_per_m_k": [0.968, 0.809, 0.939], "by_temperature_w_per_m_k": {"100 K": 0.542, "150 K": 0.716, "200 K": 0.813, "250 K": 0.87, "300 K": 0.905, "400 K": 0.944, "500 K": 0.963, "600 K": 0.974}, "notes_on_the_results": {"cautions": ["In this cell, halving or doubling the Gaussian changes the value at 300 K by 18%.", "In this cell, halving or doubling the Gaussian changes the value at 100 K by 24%."]}}, "run_times": ["r²SCAN+rVV10 relaxation, perturbation theory and Allen–Feldman sums in our DFT code (100 atoms): 1,389 s on 16 vCPUs (AMD EPYC)."]}